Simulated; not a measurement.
{"title": "A matched pair for the selective deposition of Ru: RuO₄, with MeSH as the inhibitor, on Ru(0001) and on SiOCH", "precursor": "RuO₄ [ruthenium tetroxide]", "inhibitor": "MeSH [methanethiol]", "co-reactant": "H₂ [hydrogen]", "series": ["Selective deposition: RuO₄ [ruthenium tetroxide], after each inhibitor, on two surfaces. The first is bare Ru(0001), and the second is methylated amorphous SiO₂ (a model of SiOCH), with 2.8 Si–CH₃ and 1.4 OH per nm²"], "method": "Plane-wave PAW DFT, on periodic slabs. Learned potentials quenched any glass and proposed the poses and paths, and r²SCAN+rVV10 refined the lowest, so it gives the structures, bond lengths and charges. The other functionals' energies are single points on those structures, with hybrids only where the slab has a gap. A lower pose or path may exist, and only a few sorts of first reaction were searched. On a layer those were up to three sorts at what is left of the surface, and one attack on the inhibitor.", "known_errors": "Such calculations failed our test of whether they predict a measured selectivity. A kinetic rule, which we fixed beforehand, turned their energies into a call of growth on one surface, on the other, or with no selectivity. It was right for 22 of 50 published cases (44%), where always saying “no selectivity” is right for 25. Of the 25 selective cases it got 6 and had 3 backwards, and it called 9 of the other 25 selective. Where all the functionals agreed it was right for 19 of 38. On 24 further cases it got 11, as does that same guess. This tests the slabs, the energies and that rule together, and says nothing of any one energy's accuracy. The simpler comparisons of rates that are given here weren't tested themselves, and neither they nor the methods' agreement should be read as a forecast of whether or where a film grows. Each surface is one small, ideal patch, which is taken to stay as it is. A rate is that of the most reactive site that was found, however scarce, so a face with few such sites can seem as reactive as one with many. Steps, grain boundaries, dirt, later reactions, the precursor's decomposition in the gas and the growth of nuclei are left out, so a ratio of first steps' rates isn't a film's selectivity. This method's transition states missed our check against measurements: r²SCAN+rVV10 put 18 of 19, mostly of small molecules on silicon and metals, lower against the gas than experiments do, and was off by 0.38 eV on average (76% of their mean size, or 3.7 decades in a rate at 250 °C), and rev-vdW-DF2 by 0.30 eV (59%). A second check judged r²SCAN+rVV10's mean errors by pass marks that we fixed beforehand. Its measurements are mostly of small molecules, and its desorptions mostly of weakly bound ones, near 200 K. The 55 free-energy barriers to desorption from metals were 22% off, mostly too high, which passes, but is no better than guessing one value for all (rev-vdW-DF2 was 30% off, mostly too low, and misses). Without Au and Ag r²SCAN+rVV10's error is 32%, which would miss. The 31 on bare oxides and graphite were 18% off, which passes (rev-vdW-DF2 was 29% off, and misses). The 20 prefactors of desorption were 1.5 decades off, mostly too high, which only just passes, but is no better than guessing one value for all. The 16 free-energy barriers to a first reaction on metals were 26% off, mostly too low, which misses (rev-vdW-DF2 was 26% off, mostly too low, and misses). The 14 free-energy barriers to a layer's decomposition on metals were 51% off, mostly too high, which misses, and is no better than guessing one value for all (rev-vdW-DF2 was 50% off, and misses). The worst was four times too high, in a perfect layer that left its fragments no free site, and 3 more layers gave no value. The 10 chances that a precursor reacts at a collision were 4.2 decades off, too high in 8, which misses, and is no better than guessing one value for all (rev-vdW-DF2 was 4.0 decades off, too high in 8, and misses). About half of those references are our estimates from the dose that saturates a face, whereas the calculation is for its best site. The 12 chances that H₂ or CH₄ reacts at a collision with a metal were 1.6 decades off, too high in 12, which passes (rev-vdW-DF2 was 1.0 decades off, too high in 10, and passes). The 43 full layers' densities were 27% off, which misses. On metals the outcome was right for 42 of 43 molecules that react on heating, and 18 of 27 that leave whole, which misses. Another 5 of its slowest cases hadn't ended. No rate was checked for a precursor of Mo, Ru or Hf, on a native oxide, or for any precursor on a layer. The SiOCH slab may not be in its lowest form. ", "definitions": "Energies are electronic ones, in eV, with no zero-point term. A binding energy, a top and a reaction energy count from the surface and the molecule apart, and are negative where they lie lower. A reaction's top is its highest saddle, or what stands in for one, and its products may lie higher still. Its barrier is that top above the whole molecule's bound state, as it's given. No barrier was searched between that state and the gas or a path's start, so the desorption barrier is taken as the binding's size. A reaction's values are those of the site where its path was followed, and its product may lie lower at another. A table of the fastest reaction's rates takes each method's own fastest at each temperature. But on a layer each reaction's way in from the gas was followed too, and gives the top where it's the harder step. A layer's loss counts from the intact layer, with any co-reactant apart. It's that of one of the better-held molecules, so a weaker one may go sooner, and the last ones later. A method that has no value for it is given r²SCAN+rVV10's in the fates. Those and the uptakes are a freshly dosed layer's, before any co-reactant. A star marks what is bound to the surface, and ·H a molecule or ligand that has taken up a hydrogen.", "rates": {"about": "Rates are by transition-state theory, from each named method's energies on r²SCAN+rVV10's structures, with a value for each temperature. The spread is the range of the methods' logarithms. rev-vdW-DF2 and optB88-vdW are close kin, so their agreement shows little. Gases are ideal, with their translation, rigid rotation, symmetry number and spin. Calculated vibrations are r²SCAN+rVV10's harmonic ones, of the whole molecule and of the surface's light atoms that it engages. A small imaginary one counts as real, and any under 50 cm⁻¹ is raised to that. Vibrations from the clean face are r²SCAN+rVV10's harmonic ones for the same sort of state without the inhibitor, so they leave out any entropy that crowding takes. Estimated vibrations come from a rule of ours, which turns a gas's rigid motions into soft vibrations and is fitted to calculated ones, so their prefactors are only typical ones. On 919 calculated states, most of them outside that fit, it misses the free energy's thermal part by 12% on average (about 13-fold in a rate at 280 °C), and by far more with bulky ligands, so it's shifted to match a like calculated state where there is one. Every site is taken to cover 0.2 nm², to match the calculated one, to ignore its neighbours and to trap each molecule that strikes it while it's empty. Desorption follows from that by detailed balance. “At once” marks a constant over kT/h, about 10¹³ s⁻¹, where this theory fails and no spread is given. A reaction's rate is how fast an unreacted site is converted for good, if that were its only reaction. A product can fall back until its by-product leaves, or until a further step uses it up, which is assumed to take a second. Only the time that a site spends unreacted is counted, so a rate can exceed that step's. A layer's group that leaves as a molecule counts as lost only once it's in the gas. An H atom that splits off an arriving molecule on a metal is assumed not to return. The rate includes the wait for a molecule, so it can't exceed the collisions, and methods that all reach that limit may still differ on the barrier. Tunnelling, other conformers and a weakly bound molecule's free gliding are left out, so the spread isn't the whole error. These are single steps on an ideal face, and not rates of growth.", "celsius": [150, 250, 350], "pressures_Pa": {"precursor": 10, "inhibitor": 100, "co-reactant": 100}}, "surfaces": {"Ru(0001)": {"is": "bare Ru(0001)", "work_function_eV": {"r²SCAN+rVV10": 5.15}}, "SiOCH": {"is": "methylated amorphous SiO₂ (a model of SiOCH), with 2.8 Si–CH₃ and 1.4 OH per nm²", "note": "This is one patch of 1.5 nm² of one glass, whose sites differ from each other and from other patches'. It has strained small rings, and hollows about 5 Å deep. Its methyls are all on top, where a real low-k film also has them inside, and often pores.", "slab's_band_edges_from_the_vacuum_eV": {"r²SCAN+rVV10": {"highest_filled": -7.73, "lowest_empty": -1.43}, "HSE06-D3(BJ)": {"highest_filled": -8.57, "lowest_empty": -1.24}}}}, "precursor_on_the_clean_surfaces": {"Ru(0001)": {"cell": "1.01 nm², 64 atoms before the gas, 3×3 k-points and 540 eV", "doubts": ["Some of these results are doubtful; see the notes after them."], "whole_molecule": {"held_by": "9 bonds between its O and the face's Ru and 1 bond between its Ru and the face's Ru", "shortest_distances_Å": {"its O to the face's Ru": 2.13, "its Ru to the face's Ru": 2.78}, "its_most_stretched_bond": "Ru–O, by 17%", "bader_charge_of_the_bound_molecule_e": -1.9, "binding_energy_eV": {"r²SCAN+rVV10": -4.76, "rev-vdW-DF2": -4.09, "optB88-vdW": -4.15, "spread": "0.67 eV (14%)"}, "vibrations": "calculated", "desorption": {"log10_prefactor_per_second_at_250_C": 16.8, "log10_rate_constant_per_second": {"r²SCAN+rVV10": [-39.2, -28.5, -21.2], "rev-vdW-DF2": [-31.1, -21.9, -15.7], "optB88-vdW": [-31.9, -22.5, -16.2], "spread": [8.1, 6.6, 5.5]}}}, "fastest_reaction_by_r²SCAN+rVV10_at_250_C": {"equation": "RuO₄ → RuO₃* + O*", "doubts": ["Some of these results are doubtful; see the notes after them."], "sort": "scission of its Ru–O bond", "lengths_at_its_top_Å": {"Ru–O, parting": 2.31}, "bader_charge_of_the_gas's_atoms_at_its_end_e": -2.4, "reaction_energy_eV": {"r²SCAN+rVV10": -5.64, "rev-vdW-DF2": -4.83, "optB88-vdW": -4.86, "spread": "0.81 eV (14%)"}, "vibrations": "calculated", "notes_on_the_results": {"doubts": ["One of its bonds parts where no saddle was located, so its saddle is that of another stage.", "Its reaction energy is that of a lower form of the product, to which no way was calculated."]}}, "notes_on_the_results": {"doubts": ["The search for poses also met a reacted state (RuO₄ → RuO₂* + O* + O*) at about -6.7 eV in r²SCAN+rVV10, below the bound molecule and every product on the surface that is given. No path to it is given, so the molecule may be held more firmly than these values and rates suggest.", "One of its paths starts from a minimum at about -5.3 eV in r²SCAN+rVV10, which lies below the bound molecule but wasn't counted as whole. A molecule that settles there is held more firmly, and may face higher barriers, than is given."]}}, "SiOCH": {"cell": "1.45 nm², 109 atoms before the gas, 1×1 k-points and 540 eV", "doubts": ["Some of these results are doubtful; see the notes after them."], "whole_molecule": {"held_by": "1 hydrogen bond between its O and the face's H", "shortest_distances_Å": {"its O to the face's H": 2.04}, "bader_charge_of_the_bound_molecule_e": -0.03, "binding_energy_eV": {"r²SCAN+rVV10": -0.6, "rev-vdW-DF2": -0.48, "optB88-vdW": -0.69, "HSE06-D3(BJ)": -0.7, "ωB97M-V": -0.58, "spread": "0.22 eV (37%)"}, "vibrations": "calculated", "desorption": {"log10_prefactor_per_second_at_250_C": 15.4, "log10_rate_constant_per_second": {"r²SCAN+rVV10": [9.5, 10.7, 11.4], "rev-vdW-DF2": [11.0, 11.9, 12.5], "optB88-vdW": [8.5, 9.8, 10.7], "HSE06-D3(BJ)": [8.4, 9.8, 10.6], "ωB97M-V": [9.8, 10.9, 11.6], "spread": [2.6, 2.1, 1.9]}}}, "fastest_reaction_by_r²SCAN+rVV10_at_250_C": {"equation": "C–H* + RuO₄ → C–(RuO₄·H)*", "doubts": ["Some of these results are doubtful; see the notes after them."], "sort": "addition of the face's C–H to two of its oxo ligands", "lengths_at_its_top_Å": {"C–H, parting": 1.49, "H–O, forming": 1.12, "O–C, forming": 2.27}, "bader_charge_of_the_gas's_atoms_at_its_end_e": -1.21, "reaction_energy_eV": {"r²SCAN+rVV10": -1.36, "rev-vdW-DF2": -1.07, "optB88-vdW": -1.23, "HSE06-D3(BJ)": -2.16, "ωB97M-V": -2.54, "spread": "1.47 eV (108%)"}, "vibrations": "calculated", "log10_prefactor_per_second_at_250_C": 11.5, "notes_on_the_results": {"doubts": ["Its reaction energy is that of a lower form of the product, to which no way was calculated."]}}, "other_reactions": [{"equation": "O–H* + RuO₄ → O–RuO₃(OH)*", "r²SCAN+rVV10": {"reaction_energy_eV": 0.54}, "notes_on_the_results": {"doubts": ["At 250 °C its product mostly falls back."]}}], "notes_on_the_results": {"doubts": ["The search for poses also met a reacted state at about -1.7 eV in r²SCAN+rVV10, below the bound molecule and every product on the surface that is given. No path to it is given, so the molecule may be held more firmly than these values and rates suggest."]}}}, "inhibitor_on_the_clean_surfaces": {"Ru(0001)": {"cell": "1.01 nm², 64 atoms before the gas, 3×3 k-points and 510 eV", "whole_molecule": {"held_by": "2 bonds between its S and the face's Ru", "shortest_distances_Å": {"its S to the face's Ru": 2.31}, "bader_charge_of_the_bound_molecule_e": 0.01, "binding_energy_eV": {"r²SCAN+rVV10": -1.8, "rev-vdW-DF2": -1.57, "optB88-vdW": -1.47, "spread": "0.33 eV (18%)"}, "vibrations": "calculated", "desorption": {"log10_prefactor_per_second_at_250_C": 17.2, "log10_rate_constant_per_second": {"r²SCAN+rVV10": [-3.0, 0.9, 3.5], "rev-vdW-DF2": [-0.3, 3.0, 5.3], "optB88-vdW": [0.9, 4.0, 6.1], "spread": [3.9, 3.1, 2.6]}}}, "fastest_reaction_by_r²SCAN+rVV10_at_250_C": {"equation": "MeSH → SMe* + H*, by S–H scission", "sort": "scission of its S–H bond", "lengths_at_its_top_Å": {"S–H, parting": 1.43}, "bader_charge_of_the_gas's_atoms_at_its_end_e": -0.52, "reaction_energy_eV": {"r²SCAN+rVV10": -3.22, "rev-vdW-DF2": -2.89, "optB88-vdW": -2.72, "spread": "0.50 eV (16%)"}, "vibrations": "calculated", "log10_prefactor_per_second_at_250_C": 12.5}, "other_reactions": [{"equation": "MeSH → CH₃S* + H*", "r²SCAN+rVV10": {"reaction_energy_eV": -3.22}}, {"equation": "MeSH → CH₃S* + H*, by C–H scission", "doubts": ["Some of these results are doubtful; see the notes after them."], "r²SCAN+rVV10": {"reaction_energy_eV": -2.11}, "notes_on_the_results": {"doubts": ["Its reaction energy is that of a lower form of the product, to which no way was calculated."]}}]}, "SiOCH": {"cell": "1.45 nm², 109 atoms before the gas, 1×1 k-points and 540 eV", "whole_molecule": {"held_by": "1 hydrogen bond between its S and the face's H", "shortest_distances_Å": {"its S to the face's H": 2.3}, "bader_charge_of_the_bound_molecule_e": 0.05, "binding_energy_eV": {"r²SCAN+rVV10": -0.55, "rev-vdW-DF2": -0.55, "optB88-vdW": -0.66, "HSE06-D3(BJ)": -0.63, "ωB97M-V": -0.54, "spread": "0.12 eV (22%)"}, "vibrations": "calculated", "desorption": {"log10_prefactor_per_second_at_250_C": 15.5, "log10_rate_constant_per_second": {"r²SCAN+rVV10": [10.3, 11.4, 12.0], "rev-vdW-DF2": [10.4, 11.4, 12.0], "optB88-vdW": [9.0, 10.3, 11.1], "HSE06-D3(BJ)": [9.4, 10.6, 11.4], "ωB97M-V": [10.4, 11.4, 12.1], "spread": [1.4, 1.1, 1.0]}}}, "fastest_reaction_by_r²SCAN+rVV10_at_250_C": {"equation": "OH* + MeSH → SMe* + H₂O", "sort": "condensation of its S–H with the face's O–H group", "lengths_at_its_top_Å": {"S–H, parting": 1.76, "Si–O, parting": 1.8, "H–O, forming": 1.12, "Si–S, forming": 2.4}, "reaction_energy_with_the_by_product_in_the_gas_eV": {"r²SCAN+rVV10": 0.44, "rev-vdW-DF2": 0.39, "optB88-vdW": 0.36, "HSE06-D3(BJ)": 0.31, "ωB97M-V": 0.42, "spread": "0.13 eV (30%)"}, "desorption_barrier_of_the_by_product_eV": {"r²SCAN+rVV10": 0.34, "rev-vdW-DF2": 0.28, "optB88-vdW": 0.34, "HSE06-D3(BJ)": 0.3, "ωB97M-V": 0.31, "spread": "0.06 eV (18%)"}, "vibrations": "calculated and estimated", "log10_prefactor_per_second_at_250_C": 11.2}, "other_reactions": [{"equation": "MeSH → SMe* + H*, by S–H scission, opening one of the face's Si–O bonds", "r²SCAN+rVV10": {"reaction_energy_eV": -0.29}, "notes_on_the_results": {"doubts": ["At 250 °C its product mostly falls back."]}}]}}, "inhibitor_layers": {"Ru(0001)": {"form": "a layer of CH₃S from MeSH, held by S–Ru bonds (MeSH → CH₃S* + ½ H₂)", "molecules_in_the_cell": 10, "molecules_per_nm2": 6.3, "height_Å": 4.0, "bonds_to_the_face": {"S–Ru": {"for_each_molecule": 3.0, "mean_Å": 2.44}}, "share_of_the_face_hidden_from_above": 0.89, "widest_opening_from_above_Å": 1.0, "widest_opening_with_one_missing_Å": 2.1, "energy_of_adding_the_first_eV": {"r²SCAN+rVV10": -2.59, "rev-vdW-DF2": -2.38, "optB88-vdW": -2.28, "spread": "0.31 eV (12%)"}, "loss_by_heat": {"equation": "CH₃S* → CH₃* + S*", "doubts": ["Some of these results are doubtful; see the notes after them."], "reaction_energy_eV": {"r²SCAN+rVV10": -0.09, "rev-vdW-DF2": -0.02, "optB88-vdW": 0.04, "spread": "0.13 eV"}, "vibrations": "calculated and estimated", "log10_rate_of_crossing_its_top_per_molecule_per_second": {"r²SCAN+rVV10": [6.4, 7.6, 8.4], "rev-vdW-DF2": [5.8, 7.1, 8.0], "optB88-vdW": [4.4, 6.0, 7.1], "spread": [2.0, 1.6, 1.3]}, "notes_on_the_results": {"doubts": ["By r²SCAN+rVV10 at 250 °C its product mostly falls back, so its rate of crossing is an upper limit on its decomposing by this path.", "In CH₃S* → CH₃* + S* nothing was followed to the gas. Its products lie where the path ended, which may be far above their lowest places. So the molecule may decompose nearly as fast as it crosses that top."]}}, "loss_by_H₂": {"equation": "CH₃S* + H₂ → MeSH + H*", "doubts": ["Some of these results are doubtful; see the notes after them."], "note": "In r²SCAN+rVV10 its top is crossed far faster than this, and the rate is set by the escape of what leaves.", "reaction_energy_with_the_by_product_adsorbed_eV": {"r²SCAN+rVV10": 0.28, "rev-vdW-DF2": 0.51, "optB88-vdW": 0.65, "spread": "0.37 eV (132%)"}, "reaction_energy_with_the_by_product_in_the_gas_eV": {"r²SCAN+rVV10": 1.38, "rev-vdW-DF2": 1.45, "optB88-vdW": 1.59, "spread": "0.21 eV (15%)"}, "vibrations": "calculated", "log10_rate_per_molecule_per_second": {"r²SCAN+rVV10": [-8.0, -5.0, -2.9], "rev-vdW-DF2": [-8.9, -5.6, -3.5], "optB88-vdW": [-10.6, -7.0, -4.6], "spread": [2.6, 2.0, 1.7]}, "notes_on_the_results": {"doubts": ["The layer is crowded, in that its weakest molecule gains 1.0 eV less than a lone one in r²SCAN+rVV10. Any one molecule's loss can relieve that, so a fast loss may only thin the layer."]}}}, "SiOCH": {"no_layer": "No layer was built, since by r²SCAN+rVV10 the whole molecule leaves within a second even at 100 °C, and no reaction that was found would leave a lasting product within an hour at 1 kPa and up to 400 °C."}}, "precursor_on_a_full_layer": {"Ru(0001)": {"note": "These take the layer as given, though r²SCAN+rVV10 doesn't show it to stay at 150 or 250 or 350 °C.", "doubts": ["Some of these results are doubtful; see the notes after them."], "not_searched": ["No further reaction was searched, since in the learned potential the precursor reacts freely with the face itself."], "whole_molecule": {"held_by": "the charge that it has traded with the surface, with no bond or hydrogen bond, going by distances", "shortest_distances_Å": {"its Ru to an inhibitor's H": 2.94}, "height_of_its_Ru_above_the_undisturbed_layer's_highest_heavy_atom_Å": 1.9, "bader_charge_of_the_bound_molecule_e": -0.87, "binding_energy_eV": {"r²SCAN+rVV10": -1.7, "rev-vdW-DF2": -1.27, "optB88-vdW": -1.32, "spread": "0.43 eV (25%)"}, "vibrations": "estimated", "desorption": {"log10_prefactor_per_second_at_250_C": 15.4, "log10_rate_constant_per_second": {"r²SCAN+rVV10": [-3.6, 0.1, 2.5], "rev-vdW-DF2": [1.6, 4.3, 6.1], "optB88-vdW": [1.0, 3.7, 5.6], "spread": [5.2, 4.2, 3.6]}}}, "fastest_reaction_by_r²SCAN+rVV10_at_250_C": {"equation": "RuO₄ → RuO₃* + O*, where the product has changes beyond this equation (1 more O parted from the Ru)", "doubts": ["Some of these results are doubtful; see the notes after them."], "sort": "scission of its Ru–O bond", "lengths_at_its_top_Å": {"Ru–O, parting": 2.34}, "reaction_energy_eV": {"r²SCAN+rVV10": -3.64, "rev-vdW-DF2": -2.73, "optB88-vdW": -2.65, "spread": "0.99 eV (27%)"}, "vibrations": "from the clean face and estimated", "notes_on_the_results": {"doubts": ["Its saddle wasn't followed down to the reactants and the products.", "The search moved inhibitors by up to 1.9 Å across the face, and the energies include that. No barrier to those moves was calculated, so the layer may block more than this shows.", "Other bonds changed too, or an inhibitor was pushed up, and the energies include that."]}}, "notes_on_the_results": {"doubts": ["The bound precursor is partly or wholly an ion, with no bond to the face or the layer. Such ions repel, so this binding holds only for about one to a cell, and doesn't show that they would fill the sites. No hybrid checked that transfer of charge, which semilocal functionals tend to overstate."]}}}, "precursor_on_a_layer_with_one_molecule_missing": {"Ru(0001)": {"note": "These take the layer as given, though r²SCAN+rVV10 doesn't show it to stay at 150 or 250 or 350 °C.", "doubts": ["Some of these results are doubtful; see the notes after them."], "not_searched": ["No further reaction was searched, since in the learned potential the precursor reacts freely with the face itself."], "whole_molecule": {"held_by": "bonding of its O to the face's Ru", "shortest_distances_Å": {"its O to the face's Ru": 1.98}, "height_of_its_Ru_above_the_undisturbed_layer's_highest_heavy_atom_Å": -0.2, "bader_charge_of_the_bound_molecule_e": -1.38, "binding_energy_eV": {"r²SCAN+rVV10": -3.51, "rev-vdW-DF2": -3.04, "optB88-vdW": -3.15, "spread": "0.47 eV (13%)"}, "vibrations": "estimated", "desorption": {"log10_prefactor_per_second_at_250_C": 17.7, "log10_rate_constant_per_second": {"r²SCAN+rVV10": [-23.9, -15.9, -10.6], "rev-vdW-DF2": [-18.3, -11.4, -6.7], "optB88-vdW": [-19.6, -12.5, -7.7], "spread": [5.6, 4.5, 3.9]}}}, "notes_on_the_results": {"doubts": ["The search moved inhibitors by up to 1.8 Å across the face, and the energies include that. No barrier to those moves was calculated, so the layer may block more than this shows."]}}}, "comparison": {"about": "These are calculated steps on ideal slabs, and no forecast of whether or where a film grows, even where the methods agree. A rule that we built on such steps called 22 of 50 published cases of selective deposition rightly (44%), where always saying “no selectivity” gets 25. What follows comes from the same states as the rates above. The precursor's uptake is how often an empty site gains it for at least a second. Where the bound molecule stays that long, every collision is assumed to count, less any that a calculated saddle before that state turns back. Otherwise it's the collisions times the chance of its likeliest reaction that leaves its central atom there. It has a range where a product can fall back or carry that atom off, or where the whole molecule, if it ignored its neighbours, would fill most sites but leaves within a second, as the further step that uses that state up takes a second or no time. Where r²SCAN+rVV10 has a by-product leave within that second, its calculated exit is the further step, and gives no range. By our own criterion the inhibitor stays where a lone molecule takes the layer's form within 100 s at 100 Pa, and then can't return to the gas within a second. A form that loses an H to a metal, or an acidic one to a bare metallic nitride's N or a metal's adsorbed O (whose hop to the metal is assumed), stays instead unless it's over 0.2 eV uphill in free energy, with that H adsorbed or gone as H₂ at 0.1 Pa, and always where we lack the H's energy. The layer is then taken to be complete, unless heat removes one of its molecules, or takes one over the top of a scission on a metal (other than a β hydrogen's), within a second, which may only thin it, and the precursor then has no rate. Nor has it where a form that wouldn't last crosses such a top, or loses one of two fragments other than H, sooner than it returns to the gas. Otherwise, where no form stays the surface is taken to be clean, though a few molecules may still break there, and where only another form does, whose layer wasn't calculated, the precursor has no rate. A layer is full by our own cut-off on what a further molecule gains, and a missing molecule's site is as it was before the inhibitor came. Further bonds, cross-links and reactions of a molecule's leftover ligands are left out, and only a few sorts of loss were searched. A form that has given off a by-product is assumed not to return, though on a hydroxylated oxide it might, by taking a neighbouring OH's proton.", "the_inhibitor's_fate": {"Ru(0001)": {"r²SCAN+rVV10": ["thins or decomposes", "thins or decomposes", "thins or decomposes"], "rev-vdW-DF2": ["thins or decomposes", "thins or decomposes", "thins or decomposes"], "optB88-vdW": ["thins or decomposes", "thins or decomposes", "thins or decomposes"]}, "SiOCH": {"r²SCAN+rVV10": ["reacts too slowly to stay", "reacts too slowly to stay", "reacts too slowly to stay"], "rev-vdW-DF2": ["reacts too slowly to stay", "reacts too slowly to stay", "reacts too slowly to stay"], "optB88-vdW": ["reacts too slowly to stay", "reacts too slowly to stay", "reacts too slowly to stay"], "HSE06-D3(BJ)": ["reacts too slowly to stay", "reacts too slowly to stay", "reacts too slowly to stay"], "ωB97M-V": ["reacts too slowly to stay", "reacts too slowly to stay", "reacts too slowly to stay"]}}, "log10_of_the_precursor's_uptake_on_Ru(0001)_over_that_on_SiOCH": {"without the inhibitor": {"r²SCAN+rVV10": [13.2, 11.5, 10.2], "rev-vdW-DF2": [13.8, 11.9, 10.6], "optB88-vdW": [12.0, 10.5, 9.5], "spread": [1.8, 1.4, 1.1]}}, "at_250_C": {"the inhibitor": "By r²SCAN+rVV10, on Ru(0001) the inhibitor thins or decomposes, and on SiOCH it reacts too slowly to stay. On Ru(0001) heat breaks up a better-held molecule of the layer in very roughly 10^-8 s (CH₃S* → CH₃* + S*, -0.1 eV), though its fragments may rejoin. What that leaves can differ from the calculated gap.", "without the inhibitor": "By r²SCAN+rVV10, on Ru(0001) the precursor binds by 4.8 eV and stays, and is assumed to be taken up at every collision, which is an upper limit, as any barrier on its way in is left out. On SiOCH the precursor is taken up by reacting (C–H* + RuO₄ → C–(RuO₄·H)*), at about 10^-7 s⁻¹. On SiOCH a reaction whose path wasn't found could be faster. Its calculated uptake is at least tenfold faster on Ru(0001) by all 3 methods."}}, "run_times": {"about": "Measured hours of all the calculations that this pair draws on, most of which other records share. A card is a GPU.", "programs": ["dft", "dft", "PET-MAD-S 1.6.0", "simple-dftd3 1.7"], "r²SCAN+rVV10": {"core_hours": 1237.52}, "rev-vdW-DF2": {"core_hours": 193.69}, "optB88-vdW": {"core_hours": 209.62}, "HSE06-D3(BJ)": {"core_hours": 3.04, "card_hours": 0.08}, "ωB97M-V": {"core_hours": 4.42, "card_hours": 0.17}, "searches, and other runs": {"core_hours": 531.61, "card_hours": 0.19}}}